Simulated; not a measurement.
{"material": "amorphous SiO₂/largely crystalline HfO₂ with an oxide layer of 75% Yb and 25% In", "family": "dipole layers between amorphous silica and largely crystalline hafnia", "design": {"dopant": "Yb", "codopant": "In", "share": 25}, "added_cations_1e14_per_cm2": {"In": 1.81, "Yb": 5.44}, "method": "Learned potentials made this structure. NEP89 quenched the two films, and PET-MAD relaxed them, and then, with every mass set to 25 u, melted the middle of the stack at 5000 K, held it at 3200 K for 4.5 ps, cooled it to 1400 K in 9 ps and then to 100 K, and relaxed it. r²SCAN in VASP at 420 eV (PAW, Γ point, dipole correction) then relaxed it for up to 12 steps, towards 0.12 eV/Å. Atoms tagged 0 stayed where the potentials put them, and those tagged 2 moved as one body. A threshold shift is the vacuum step of a blank, which is the same stack with a layer of HfO₂, less this stack's. The learned potential is poor for open 4f shells, so it melted Lu in place of Yb, and only the DFT relaxation tells the two apart. There Yb is trivalent, with its 4f electrons held in the core, so their levels are left out of the gap. Our DFT code has no PAW file of Eu, Gd or Yb with 4f in the core, so VASP calculated these cells. The undoped ones are our DFT code's.", "check_against_measurements": "This method missed its check: for six elements, differences between mean shifts were 0.32 V off, where 0.25 was allowed and predicting no change gives 0.44. That supports a large change's direction, and not its size. The other quantities are unchecked. No measured shift was compared for In. No measured shift was compared for Yb.", "limits": "There is no silicon channel, gate metal or fixed charge, and the layer was put at the interface by hand. The potentials have no explicit long-range electrostatics. PET-MAD's energies favour large dipoles more than r²SCAN's do, so it probably exaggerates differences between layers. The slab's free faces can set its gap. The melt's height is fixed by an assumed volume for each oxide, which the added thickness mostly repeats.", "note": "This is one small glass. Its step scatters from glass to glass by 0.6 to 1.2 V, depending on the layer, so only the mean of many is a prediction. A state's shares are of its weight inside VASP's PAW spheres, and another division would give other shares.", "zero_of_the_shifts": "The blank only adds HfO₂ to HfO₂, which should shift nothing, yet its vacuum step lies 0.26 ± 0.05 V from that of the stack with no layer, for an unknown cause. So the zero of these shifts is unsure by about that much, and those from the blank were mostly more negative than the measured ones. This layer's mean shift is negative from the blank and positive from the stack with no layer, so the calculation doesn't show which way it moves a threshold.", "threshold_shift_of_all_cells_V": {"mean": -0.165, "standard_error": 0.072, "cells": 125, "mean_from_the_stack_with_no_layer": 0.103}, "left_out_of_the_mean_because": "the gap was under 0.2 eV", "r2SCAN": {"vacuum_step_hafnia_less_silica_eV": 0.051, "slab_gap_eV": -0.002, "highest_filled_state_shares": {"O": 0.96, "Si": 0.0, "Hf": 0.02, "In": 0.0, "Yb": 0.02}, "lowest_empty_state_shares": {"O": 0.42, "Si": 0.01, "Hf": 0.0, "In": 0.55, "Yb": 0.02}, "threshold_shift_V": -0.598, "largest_force_left_eV_per_angstrom": 2.064, "dopants": {"In": {"effective_coordination_number": 4.03, "oxygen_bond_angstrom": 2.205, "share_of_its_oxygens_on_Si": 0.44, "share_of_its_oxygens_on_Hf": 0.67}, "Yb": {"effective_coordination_number": 5.54, "oxygen_bond_angstrom": 2.219, "share_of_its_oxygens_on_Si": 0.38, "share_of_its_oxygens_on_Hf": 0.79}}, "Si_O_Si_bridges": 37, "oxygens_on_one_Si": 22, "O_O_bonds": 0}, "structure_from_the_learned_potentials": {"cell_angstrom": [10.5, 10.5, 29.0], "elements": "O O Si Si O O O O O Si O O O Si Si Si O O Si O Si O O Si O Si O Si O O O O O O O Si Si O Si O Si Si Si O O O Si Si O Si O O O O Si O O Si O O O O O O Si O O O O O Si O Hf O O O O Hf Hf Hf O O O O O Hf O Hf O Hf O O O O Hf Hf O O Hf O O O Hf Hf Hf O O O O Hf O O Hf O O Hf Hf O O O O O O O O Hf O Hf O O O O Hf O O O Hf Hf O Hf O O Hf O O In Yb Yb O O O Yb O O Yb O In O O Yb O O O Yb", "tags": "01011100010100111110101100111011011000000010000101000001101110110101001122121222111121212111222212121112122211222112112212211112111212212221121211111111111111111111", "positions_angstrom": [[4.548, 9.423, 6.217], [9.817, 3.412, 9.314], [1.286, 8.733, 8.826], [0.63, 2.526, 9.727], [7.956, 10.304, 15.65], [3.362, 1.24, 10.601], [8.358, 1.677, 8.387], [8.595, 7.397, 7.68], [8.01, 4.345, 7.492], [4.317, 5.469, 10.118], [7.079, 8.586, 5.727], [0.679, 1.4, 10.889], [4.397, 6.359, 8.604], [4.321, 5.8, 7.107], [5.336, 1.505, 13.869], [8.974, 8.544, 18.081], [8.784, 8.477, 10.037], [8.425, 4.304, 12.162], [9.178, 5.555, 11.489], [0.946, 1.65, 8.369], [9.344, 7.248, 9.125], [2.76, 8.645, 8.138], [5.862, 1.418, 9.604], [9.122, 0.934, 15.476], [8.089, 6.135, 5.501], [7.242, 4.876, 6.147], [0.876, 8.074, 14.67], [4.381, 2.188, 9.714], [9.669, 8.112, 16.7], [6.336, 0.711, 5.245], [8.909, 2.142, 14.419], [2.861, 5.734, 10.8], [6.229, 2.314, 7.284], [6.671, 8.612, 11.796], [2.116, 4.12, 12.897], [0.662, 1.818, 6.758], [0.393, 9.435, 6.151], [3.767, 2.085, 8.219], [6.037, 2.273, 5.687], [2.039, 2.406, 6.182], [8.977, 3.139, 7.956], [6.831, 1.205, 8.285], [1.976, 0.411, 11.066], [0.237, 0.528, 5.852], [6.647, 10.227, 7.664], [4.456, 2.57, 5.546], [3.451, 2.866, 6.801], [8.278, 8.455, 11.602], [1.895, 8.942, 5.709], [1.736, 4.739, 11.483], [9.952, 2.892, 6.673], [6.951, 3.549, 5.175], [3.434, 4.455, 7.083], [9.718, 8.455, 5.558], [8.378, 7.651, 6.093], [4.56, 3.81, 9.997], [1.652, 3.652, 10.232], [3.227, 8.516, 6.564], [9.136, 9.387, 12.536], [0.29, 5.506, 11.634], [2.101, 10.387, 12.571], [3.613, 6.975, 6.237], [9.418, 1.626, 16.907], [5.398, 6.194, 11.052], [6.135, 9.835, 6.166], [8.925, 5.881, 9.878], [0.512, 7.299, 9.002], [8.48, 6.887, 12.18], [0.296, 9.447, 7.764], [5.799, 5.492, 6.541], [3.704, 7.591, 15.447], [1.618, 9.597, 10.142], [1.548, 0.174, 22.295], [5.383, 8.928, 21.816], [3.87, 4.941, 19.152], [0.18, 0.178, 23.768], [1.448, 7.112, 20.175], [9.386, 1.924, 23.396], [1.548, 7.174, 22.294], [9.386, 8.922, 23.398], [1.464, 3.463, 20.175], [9.55, 7.542, 19.28], [6.329, 2.343, 17.851], [3.707, 3.599, 16.536], [5.428, 7.177, 23.774], [0.402, 6.37, 15.934], [8.24, 0.174, 23.824], [2.639, 3.6, 18.329], [2.66, 1.924, 22.012], [5.698, 5.598, 19.596], [7.35, 8.538, 17.866], [3.858, 2.006, 13.632], [0.181, 7.177, 23.769], [8.24, 3.675, 23.822], [4.133, 8.923, 23.399], [6.797, 7.174, 22.3], [6.408, 3.721, 20.201], [0.133, 5.43, 21.811], [1.722, 9.93, 14.456], [7.908, 1.924, 22.012], [6.869, 7.172, 20.205], [0.621, 4.245, 15.692], [9.6, 3.622, 16.848], [1.548, 3.674, 22.295], [5.938, 8.863, 19.367], [8.24, 7.173, 23.825], [5.429, 0.176, 23.773], [7.909, 5.425, 22.011], [6.288, 5.346, 17.691], [5.622, 1.926, 19.611], [7.911, 8.924, 22.012], [5.429, 3.676, 23.774], [4.132, 5.424, 23.4], [10.333, 0.005, 14.9], [5.412, 10.477, 14.453], [4.133, 1.923, 23.401], [7.512, 3.394, 13.719], [1.352, 2.026, 17.995], [0.134, 8.929, 21.812], [5.382, 5.429, 21.817], [3.779, 1.886, 18.952], [0.18, 3.676, 23.767], [2.988, 3.675, 23.822], [5.099, 9.974, 17.788], [9.536, 3.546, 18.997], [0.233, 2.003, 19.596], [2.009, 8.965, 18.27], [6.798, 0.173, 22.301], [6.496, 0.181, 20.163], [7.863, 3.988, 15.961], [4.567, 7.453, 19.346], [2.988, 0.174, 23.823], [5.8, 3.662, 16.582], [0.133, 1.929, 21.81], [2.662, 8.925, 22.008], [1.281, 0.29, 20.225], [9.384, 5.424, 23.397], [6.797, 3.675, 22.3], [5.382, 1.93, 21.816], [6.132, 9.398, 15.936], [9.412, 5.645, 17.338], [2.987, 7.174, 23.822], [0.626, 8.955, 19.711], [2.66, 5.425, 22.01], [2.195, 1.045, 15.611], [10.29, 5.544, 19.478], [5.93, 6.838, 13.062], [9.221, 8.595, 14.471], [6.015, 2.426, 15.071], [6.454, 5.148, 14.315], [9.594, 9.91, 18.748], [2.437, 3.07, 14.695], [3.208, 9.169, 15.659], [6.403, 2.026, 12.739], [2.798, 6.891, 18.419], [9.354, 6.34, 14.756], [5.073, 8.732, 10.328], [5.081, 7.6, 16.333], [1.386, 5.244, 18.105], [2.979, 0.226, 17.449], [4.06, 7.262, 13.922], [2.584, 6.652, 16.211], [7.094, 7.964, 14.789], [7.601, 6.206, 16.013]]}, "structure_after_r2SCAN": {"cell_angstrom": [10.5, 10.5, 29.0], "elements": "O O Si Si O O O O O Si O O O Si Si Si O O Si O Si O O Si O Si O Si O O O O O O O Si Si O Si O Si Si Si O O O Si Si O Si O O O O Si O O Si O O O O O O Si O O O O O Si O Hf O O O O Hf Hf Hf O O O O O Hf O Hf O Hf O O O O Hf Hf O O Hf O O O Hf Hf Hf O O O O Hf O O Hf O O Hf Hf O O O O O O O O Hf O Hf O O O O Hf O O O Hf Hf O Hf O O Hf O O In Yb Yb O O O Yb O O Yb O In O O Yb O O O Yb", "tags": "01011100010100111110101100111011011000000010000101000001101110110101001122121222111121212111222212121112122211222112112212211112111212212221121211111111111111111111", "positions_angstrom": [[4.548, 9.423, 6.217], [9.809, 3.436, 9.309], [1.286, 8.733, 8.826], [0.623, 2.55, 9.702], [7.869, 10.507, 15.467], [3.383, 1.177, 10.531], [8.358, 1.677, 8.387], [8.595, 7.397, 7.68], [8.01, 4.345, 7.492], [4.313, 5.417, 10.084], [7.079, 8.586, 5.727], [0.675, 1.402, 10.838], [4.397, 6.359, 8.604], [4.321, 5.8, 7.107], [5.345, 1.673, 13.758], [8.909, 8.815, 17.859], [8.837, 8.602, 9.913], [8.393, 4.505, 12.076], [9.169, 5.733, 11.446], [0.946, 1.65, 8.369], [9.359, 7.298, 9.088], [2.76, 8.645, 8.138], [5.858, 1.363, 9.596], [9.049, 1.13, 15.332], [8.089, 6.135, 5.501], [7.242, 4.876, 6.147], [0.789, 8.258, 14.409], [4.402, 2.152, 9.699], [9.525, 8.279, 16.466], [6.336, 0.711, 5.245], [8.849, 2.233, 14.136], [2.84, 5.842, 10.619], [6.229, 2.314, 7.284], [6.588, 8.683, 11.404], [2.142, 4.314, 12.767], [0.662, 1.818, 6.758], [0.393, 9.435, 6.151], [3.767, 2.085, 8.219], [6.037, 2.273, 5.687], [2.039, 2.406, 6.182], [8.977, 3.139, 7.956], [6.831, 1.205, 8.285], [1.977, 0.423, 10.999], [0.237, 0.528, 5.852], [6.647, 10.227, 7.664], [4.456, 2.57, 5.546], [3.451, 2.866, 6.801], [8.249, 8.658, 11.428], [1.895, 8.942, 5.709], [1.712, 4.868, 11.341], [9.952, 2.892, 6.673], [6.951, 3.549, 5.175], [3.434, 4.455, 7.083], [9.718, 8.455, 5.558], [8.378, 7.651, 6.093], [4.578, 3.796, 9.976], [1.646, 3.699, 10.167], [3.227, 8.516, 6.564], [8.915, 9.703, 12.399], [0.293, 5.663, 11.506], [2.118, 10.393, 12.483], [3.613, 6.975, 6.237], [9.227, 1.912, 16.732], [5.399, 6.24, 10.945], [6.135, 9.835, 6.166], [8.855, 5.97, 9.842], [0.512, 7.299, 9.002], [8.52, 7.132, 12.091], [0.296, 9.447, 7.764], [5.799, 5.492, 6.541], [3.671, 7.802, 15.235], [1.653, 9.575, 10.127], [1.571, 0.506, 21.987], [5.406, 9.26, 21.508], [3.869, 5.27, 18.903], [0.203, 0.51, 23.46], [1.441, 7.449, 19.886], [9.408, 2.256, 23.087], [1.57, 7.506, 21.986], [9.408, 9.255, 23.09], [1.478, 3.761, 19.906], [9.5, 7.839, 19.065], [6.284, 2.628, 17.618], [3.662, 3.855, 16.319], [5.451, 7.509, 23.466], [0.34, 6.596, 15.696], [8.263, 0.506, 23.516], [2.663, 3.877, 18.194], [2.683, 2.256, 21.704], [5.699, 5.9, 19.364], [7.274, 8.847, 17.655], [3.825, 2.174, 13.587], [0.204, 7.509, 23.461], [8.263, 4.007, 23.514], [4.156, 9.255, 23.091], [6.82, 7.506, 21.992], [6.396, 4.038, 19.92], [0.156, 5.762, 21.503], [1.619, 10.026, 14.32], [7.931, 2.257, 21.704], [6.872, 7.485, 19.918], [0.551, 4.497, 15.427], [9.608, 3.872, 16.706], [1.571, 4.006, 21.986], [5.889, 9.156, 19.221], [8.262, 7.506, 23.517], [5.452, 0.508, 23.465], [7.932, 5.757, 21.703], [6.256, 5.609, 17.455], [5.624, 2.222, 19.381], [7.934, 9.256, 21.704], [5.452, 4.008, 23.466], [4.155, 5.756, 23.092], [10.276, 0.17, 14.842], [5.434, 10.635, 14.277], [4.156, 2.255, 23.093], [7.484, 3.548, 13.66], [1.296, 2.37, 17.721], [0.156, 9.261, 21.504], [5.405, 5.761, 21.509], [3.768, 2.149, 18.731], [0.203, 4.008, 23.459], [3.01, 4.007, 23.514], [5.026, 10.198, 17.59], [9.534, 3.829, 18.802], [0.222, 2.294, 19.372], [1.984, 9.256, 18.014], [6.82, 0.505, 21.993], [6.505, 0.501, 19.886], [7.875, 4.186, 15.773], [4.527, 7.747, 19.215], [3.011, 0.506, 23.515], [5.77, 3.95, 16.379], [0.156, 2.261, 21.502], [2.684, 9.257, 21.7], [1.284, 0.596, 19.914], [9.407, 5.756, 23.088], [6.819, 4.007, 21.992], [5.404, 2.262, 21.508], [6.112, 9.574, 15.832], [9.412, 5.871, 17.105], [3.01, 7.506, 23.514], [0.585, 9.273, 19.433], [2.683, 5.757, 21.702], [2.166, 1.242, 15.432], [10.32, 5.858, 19.274], [5.986, 7.016, 13.02], [9.151, 8.801, 14.275], [6.013, 2.611, 14.936], [6.391, 5.318, 14.223], [9.576, 10.188, 18.451], [2.163, 3.194, 14.567], [3.18, 9.382, 15.394], [6.32, 2.23, 12.573], [2.825, 7.196, 18.174], [9.307, 6.562, 14.512], [5.353, 8.336, 9.818], [5.0, 7.793, 16.18], [1.386, 5.533, 17.855], [2.976, 0.496, 17.323], [4.067, 7.396, 13.733], [2.501, 6.911, 15.968], [7.039, 8.159, 14.6], [7.621, 6.422, 15.885]]}, "run_times": ["melt and quench of 2 cells with the learned potential PET-MAD, 64 runs (164 atoms): 4,088 to 6,541 s each on 4 vCPUs (AMD EPYC).", "r²SCAN relaxation in VASP, 127 runs (164 atoms): 902 to 9,894 s each on 16 vCPUs (AMD EPYC, Intel Xeon).", "HSE06 single point in VASP, 4 runs (164 atoms): 1,234 to 2,274 s each on 16 vCPUs (AMD EPYC).", "r²SCAN relaxation in VASP, with no result as it passed its time limit: 24,004 s on 16 vCPUs (AMD EPYC)."]}